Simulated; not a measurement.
{"formula": "Ga2Se2S", "space_group": "Imm2", "property": "effective masses", "method": {"name": "r²SCAN+rVV10 without spin–orbit coupling or phonons, as the bare bands' conductivity masses, averaged over each edge's carriers at 300 K", "program": "The DFT code and BoltzTraP2 26.3.1", "known_error": "In our tests against HSE06 with spin–orbit coupling, r²SCAN's mean masses were 8% off for the electrons of 12 semiconductors and 13% off for the holes of nine, which were mostly too light."}, "notes": ["A carrier's mass is the harmonic mean over directions.", "The distance to the next band is the least at one k-point, among the states within 0.1 eV of the edge.", "Coordinates of k are in the reciprocal axes of the conventional cell.", "The remaining notes are on the crystal's structure and ground state.", "The gap in r²SCAN+rVV10 is typically 20 to 30% too narrow, by our tests."], "values": {"electron_mass_mₑ": 0.2, "electron_masses_by_direction_mₑ": {"along a": 0.16, "along c": 0.21, "along b": 0.24}, "electron_density_of_states_mass_mₑ": 0.2, "effective_density_of_conduction_states_at_300_K_per_cm3": 2.2e+18, "conduction_bottom_at": "Γ", "distance_to_the_next_conduction_band_eV": 1.26, "hole_mass_mₑ": 1.0, "hole_masses_by_direction_mₑ": {"along a": 0.43, "along c": 2.1, "along b": 9.3}, "hole_density_of_states_mass_mₑ": 2.0, "effective_density_of_valence_states_at_300_K_per_cm3": 6.9e+19, "valence_top_at": "zone-boundary point k = (0, 1, 0)", "distance_to_the_next_valence_band_eV": 0.47}, "structure": {"cell": {"a": 3.814, "b": 11.338, "c": 5.476}, "sites": [["Ga", "4d", 0, 0.1564, 0], ["Se", "4d", 0, 0.3428, 0.2193], ["S", "2a", 0, 0, 0.2414]], "relaxed_in": "r²SCAN+rVV10", "starting_structure": "a calculated one, made by putting other elements into a structure from the Materials Project or the Crystallography Open Database and relaxing it with the learned potential PET-OMat"}, "ground_state": {"method": "r²SCAN+rVV10", "program": "dft", "energy_above_hull_meV_per_atom": 7, "magnetic_order": "none"}, "run_times": {"this_property": ["r²SCAN+rVV10 single point with band energies, 4 runs (5 atoms, 72 k-points): from 6 s (bands at 77 k-points) to 11 s (bands at 202 k-points) on 4 vCPUs (AMD EPYC), summing to 32 s.", "r²SCAN+rVV10 single point with band energies, 2 runs (5 atoms, 72 k-points, bands at 320 k-points): 7 to 12 s each on 16 vCPUs.", "BoltzTraP2, band interpolation and Boltzmann transport (5 atoms, 2 bands, 591 irreducible k-points): 32 s on 4 vCPUs (AMD EPYC).", "Together these used 9.3 vCPU-minutes."]}}